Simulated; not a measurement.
{"formula": "Nb2CrMn", "space_group": "P4/mmm", "property": "electric field gradients and quadrupole couplings", "method": {"name": "r²SCAN", "program": "dft", "known_error": "In our tests on 74 crystals, none a known magnet or with a U, 83 quadrupole couplings lay typically 10% from the measured ones, but small ones can be far off, and in four salts with nearly degenerate d orbitals Fe's Mössbauer splittings were mostly 1.6 to 3 times too large."}, "notes": ["The gradients are for atoms at rest. Vzz is the tensor's principal value of largest size. A coupling is the size of eQVzz/h, for the isotope's tabulated quadrupole moment Q (Stone, IAEA, INDC(NDS)-0833, 2021).", "The gradients are those of the magnetic state, whose order, uneven filling of the orbitals or slight distortion can give a site a gradient or an asymmetry that the structure's symmetry forbids. Where it makes a site's atoms differ, the largest is given. An NQR line leaves out the hyperfine field of that order, which would split it.", "The remaining notes are on the crystal's structure and ground state.", "r²SCAN puts the magnetic metals Cr, Fe and Co too low in energy beside many of their compounds, so one that has been made can seem unstable, most of all where that element is among its competing phases.", "r²SCAN can give a metal moments that are too large, or that the real one lacks, and can choose the wrong order."], "caution": "Some of these results are doubtful; see the notes after them.", "structure": {"cell": {"a": 3.074, "c": 6.163}, "sites": [["Nb", "2g", 0, 0, 0.2525], ["Cr", "1c", 0.5, 0.5, 0], ["Mn", "1d", 0.5, 0.5, 0.5]], "relaxed_in": "r²SCAN", "starting_structure": "a calculated one from the Alexandria database"}, "values": {"sites": {"Nb": {"Vzz_1e21_V_per_m2": 0.05, "asymmetry": 0.0, "Vzz_axis": "along c", "isotope": "93Nb", "quadrupole_coupling_size_MHz": 0.397, "highest_NQR_line_MHz": 0.066}, "Cr": {"Vzz_1e21_V_per_m2": 1.15, "asymmetry": 0.0, "isotope": "53Cr", "quadrupole_coupling_size_MHz": 4.16, "highest_NQR_line_MHz": 2.08}, "Mn": {"Vzz_1e21_V_per_m2": -1.09, "asymmetry": 0.0, "isotope": "55Mn", "quadrupole_coupling_size_MHz": 8.66, "highest_NQR_line_MHz": 2.6}}}, "ground_state": {"method": "r²SCAN", "program": "dft", "energy_above_hull_meV_per_atom": 102, "magnetic_order": "ferromagnetic"}, "notes_on_the_results": {"notes": ["By Löwdin's projections, Nb's d orbitals hold 4.34 electrons, and dxy + dx²−y² − (dxz + dyz)/2 − dz² is 0.00, with z along the axis of Vzz. These counts move charge from anions to cations, so they compare only between sites with like neighbours, and to about 0.03 electron. A positive imbalance makes Vzz more positive, but uneven p orbitals, which aren't counted, often outweigh it.", "At Cr and Mn, a coarser mesh of k-points may change the gradient by up to a quarter, or by 0.04 × 10²¹ V/m² where it is small."]}, "run_times": {"this_property": ["r²SCAN single point with electric field gradients, 2 runs (4 atoms, spin-polarised): 44 s (6,498 k-points) and 2.2 min (16,848 k-points) on 16 vCPUs (Intel Xeon).", "r²SCAN single point (4 atoms, 3,872 k-points, spin-polarised): 1.9 min on 4 vCPUs (Intel Xeon).", "Together these used 54 vCPU-minutes."]}}